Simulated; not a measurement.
{"formula": "Sr2LaSi6", "space_group": "P6/mmm", "property": "relaxed structure and formation energy", "method": {"name": "r²SCAN", "program": "dft", "known_error": "On alloys and other crystals with few anions or none in our tests, it missed measured formation enthalpies by 0.05 eV per atom and volumes by 1.5% on average. Its competing phases and elements may have used any of our builds. Put on one zero, their energies agreed within 0.13 meV per atom in nine of ten, but about one magnetic run in fifty ended in another state."}, "notes": ["A learned potential took the relaxation's first steps, and DFT finished it. No distortion of lower symmetry was looked for, except any that an order of spins or orbitals brings, so the crystal may be unstable against one.", "The hull is built from a list of measured and predicted phases of these elements, in the same method. Most of those were relaxed by a learned potential and then loosely by DFT, which in a few left the potential's cell as it was.", "The states at the Fermi level are averaged over about 0.1 eV.", "The formation energy is relative to fcc Sr (ferromagnetic in r²SCAN, unlike the real metal; the moments lower that metal by about 8 meV per Sr atom), double hcp La and diamond Si.", "Our list of phases has no other structure of this formula, so none was compared."], "caution": "Some of these results are doubtful; see the notes after them.", "values": {"formation_energy_eV_per_atom": -0.461, "energy_above_hull_meV_per_atom": 62, "cohesive_energy_eV_per_atom": 4.41, "band_gap_eV": 0.0, "states_at_fermi_level_per_eV_per_atom": 0.53, "unenhanced_sommerfeld_coefficient_mJ_per_K2_per_mol_of_atoms": 1.25, "density_g_per_cm3": 3.98, "volume_Å3_per_atom": 22.4, "magnetic_order": "none", "dimensions_of_bonding": 3, "is_polar": false, "nearest_neighbours_Å": {"Si–Si": 2.37, "La–Si": 3.29, "Sr–Si": 3.3}, "neighbours": {"Sr": "12 Si at 3.30 Å", "La": "12 Si at 3.29 Å", "Si": "3 Si (2 at 2.37 and 1 at 2.41 Å), 2 La at 3.29 Å and 4 Sr at 3.30 Å"}, "lowest_mixture_of_other_formulas": [{"formula": "SrLaSi4", "space_group": "I-4m2", "share_of_atoms": 0.667, "formation_energy_eV_per_atom": -0.573, "structure_is_from": "OQMD"}, {"formula": "SrSi2", "space_group": "P4_132", "share_of_atoms": 0.333, "formation_energy_eV_per_atom": -0.424, "structure_is_from": "the Materials Project"}], "energy_above_that_mixture_meV_per_atom": 62}, "structure": {"cell": {"a": 7.139, "c": 4.569}, "sites": [["Sr", "2c", "1/3", "2/3", 0], ["La", "1a", 0, 0, 0], ["Si", "6k", 0.3315, 0, 0.5]], "relaxed_in": "r²SCAN", "before_relaxation": {"source": "a calculated one from the Alexandria database", "space_group": "P6/mmm", "cell": {"a": 7.153, "c": 4.544}, "sites": [["Sr", "2c", "1/3", "2/3", 0], ["La", "1a", 0, 0, 0], ["Si", "6k", 0.3312, 0, 0.5]]}}, "notes_on_the_results": {"notes": ["In a separate calculation of its elastic constants at 0 K, a strain lowered the structure's energy, so it came out mechanically unstable. These values are for it undistorted.", "No moments survive from a start with parallel spins. The first, coarse run had moments, which died in the relaxation."]}, "run_times": {"relaxation_and_ground_state": ["The learned potential PET-MAD, first guess at the structure, which DFT may not use (9 atoms): 12 s on 4 vCPUs (AMD EPYC).", "r²SCAN single point, 4 runs (9 atoms): from 8 s (200 k-points, light settings) to 14 s (539 k-points) on 4 vCPUs (AMD EPYC), summing to 45 s.", "r²SCAN relaxation, 3 runs (9 atoms): from 9 s to 12 s (both of those: 216 k-points, spin-polarised, 4 steps) on 16 vCPUs (AMD EPYC), summing to 30 s.", "r²SCAN single point with band energies (9 atoms, 324 k-points, bands at 116 k-points): 5 s on 16 vCPUs (AMD EPYC).", "Together these used 13 vCPU-minutes."]}}